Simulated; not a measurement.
{"title": "Oxidant's insertion, on α-cristobalite SiO₂(101) with 4.9 single silanols per nm²: first AlMe₂Cl monomer binds at O–H and loses Me as CH₄; and in this step O₃ enters a C–H bond of the grafted group's Me", "sort": "oxidant's insertion", "process": "Steps of this sort occur in a co-reactant's half-cycle of atomic layer deposition. These molecules and this surface are one of many combinations that were calculated for comparison, and need not be a working process.", "equation": "O–AlMeCl* + O₃ → O–AlCl(CH₂–OOOH)*", "notation": "A star marks what is bound to the surface. The atoms before a grafted atom count the surface's hydrogens that its ligands have taken, and it may be bonded to more. Me is methyl.", "surface": "α-cristobalite SiO₂(101) with 4.9 single silanols per nm², carrying the product of O–H* + AlMe₂Cl → O–AlMeCl* + CH₄. Its Al atom is bonded to one O and one OH of the face's own", "molecules": ["AlMe₂Cl, chlorodimethylaluminium (DMAC)", "O₃, ozone"], "series": [{"series": "on several surfaces: first AlMe₂Cl monomer binds at X–H and loses Me as CH₄; and in this step O₃ enters a C–H bond of the grafted group's Me", "what_changes": "the surface", "here": "α-cristobalite SiO₂(101) with 4.9 single silanols per nm²"}, {"series": "on α-cristobalite SiO₂(101) with 4.9 single silanols per nm²: first a precursor of Al binds at O–H and loses Me as CH₄; and in this step O₃ enters a C–H bond of the grafted group's Me", "what_changes": "the rest of the precursor", "here": "AlMe₂Cl monomer"}], "method": {"slab": "The slab was cut from the bulk crystal, with two sheets of tetrahedra. Its lowest layers are held at the bulk's places, and their cut bonds are capped with H. Its top was annealed with the learned potential PET-MAD-S 1.6, and r²SCAN+rVV10 then chose among several forms. The cell has r²SCAN+rVV10's own lattice constants. For this record DFT relaxed all but the 40 held atoms of the slab's 117 (AlSi₃₂CH₁₈O₆₄Cl), in a periodic cell of 12.86 by 12.86 Å at 99° (1.63 nm²) that is 25 Å high.", "dft": "Plane-wave PAW DFT in our DFT code, with a cutoff of 540 eV (around which the plane waves fade out), the Γ point alone, Gaussian smearing of 0.01 eV and a dipole correction. Each gas is one molecule in a box, at the same cutoff. Structures were converged on r²SCAN+rVV10's own forces, to 0.03 eV/Å unless a doubt says otherwise, by our optimiser, in which a learned potential only chooses the next point. Each energy is then a single point with a search for lower electronic states, magnetic ones included. The values in HSE06-D3(BJ), rev-vdW-DF2 and RPBE are such single points on r²SCAN+rVV10's structures, and not those methods' own minima or saddles. RPBE has no dispersion term, so can put a state that dispersion binds, as it does a large adsorbed molecule, far too high.", "search": "Paths were searched with the potential PET-MAD (PET-MAD-S 1.6, learned from r²SCAN without spin), with D3(BJ) added. From 3 choices of reacting atoms it relaxed 224 poses with the bonds half made, tried to climb from 43 of them to saddles, and drove the bonds from 20 other starts, and found 8 paths, repeats included. A second learned potential made 156 further searches for saddles and relaxed 200 poses of the adsorbed gas. 6 of the lowest paths were then tried in DFT. The record gives one that runs downhill from the gas if there is one, and otherwise the lowest, preferring those without side reactions. Each saddle has a negative curvature in DFT, and was followed down on both sides. A lower path, or another reaction altogether, may exist. Any barrier between the gas and the path's start wasn't searched for in DFT.", "zero_point_terms": "They are harmonic, from the vibrations of 8 atoms at and around the reacting bonds, with all the others held. Each is for r²SCAN+rVV10's own states, and needn't suit a method whose value is between others."}, "known_errors": ["This sort of step hasn't been checked against measurements. Where 17 of our saddles' energies from the gas were set against experiments, mostly for small molecules on silicon and metals, r²SCAN+rVV10 was off by 0.38 eV on average (70% of their mean size), and too low in 16. On the same structures the error was 0.30 eV (55%) in rev-vdW-DF2, 0.28 eV (51%) in RPBE.", "In 97 random steps of this kind, searched with one potential, a second search with twice the tries found a path more than 0.1 eV lower, or one with no barrier, in 16, where barriers averaged 0.9 eV. Three slower ones hadn't ended, and neither search can find a mechanism that wasn't among its routes.", "On our structures, mostly of non-metals, VASP's single points repeated 133 of r²SCAN+rVV10's barriers to 0.008 eV on average (1% of their mean size), and 159 reaction energies to 0.012 eV (1%). A finer k-mesh moved such values by under 0.01 eV on average (under 1%), and by 0.17 eV at most.", "Energies are electronic ones, extrapolated to no smearing, with no zero-point, thermal or entropy terms and no spin–orbit coupling. They hold for this slab and coverage, and the slab's size wasn't varied for this case."], "doubts": ["Ozone is partly a diradical, which one determinant describes poorly, so its barriers are less sure than the others'.", "Some of these results are doubtful; see the notes after them."], "reacting_bonds": {"site_and_mechanism": "at a CH₃ bonded to one Al", "bonds_to_form": ["C113–O118", "H115–O120"], "bonds_to_break": ["C113–H115"]}, "outcome": "Two saddles were found on the path.", "values": [{"quantity": "barrier", "definition": "The energy of saddle 2 less that of the adsorbed complex. It's the path's largest rise from a minimum to a later saddle. The path itself starts 0.04 eV above the latter, and no barrier between those two was calculated.", "eV": {"r²SCAN+rVV10": 0.45, "HSE06-D3(BJ)": 0.55, "rev-vdW-DF2": 0.72, "RPBE": 0.65}, "agreement": "The slab's 3 methods with dispersion span 0.27 eV, or 60% of r²SCAN+rVV10's value.", "zero_point_term_to_add_eV": {"r²SCAN+rVV10": -0.04}}, {"quantity": "saddle's energy from the gas", "definition": "The energy of saddle 2 less that of the reactants apart. It's negative where the saddle lies below the gas's level.", "eV": {"r²SCAN+rVV10": 0.03, "HSE06-D3(BJ)": 0.25, "rev-vdW-DF2": 0.38, "RPBE": 0.69}, "agreement": "The slab's 3 methods with dispersion agree on the sign, and span 0.35 eV.", "zero_point_term_to_add_eV": {"r²SCAN+rVV10": 0.0}}, {"quantity": "reverse barrier", "definition": "The energy of saddle 2 less that of the path's end. It's the largest such rise on the way back from the path's end.", "eV": {"r²SCAN+rVV10": 2.19, "HSE06-D3(BJ)": 2.39, "rev-vdW-DF2": 2.29, "RPBE": 2.07}, "agreement": "The slab's 3 methods with dispersion span 0.20 eV, or 9% of r²SCAN+rVV10's value.", "zero_point_term_to_add_eV": {"r²SCAN+rVV10": -0.16}}, {"quantity": "largest rise", "definition": "Each method's own largest rise from one state to a later one, between the reactants and the products, among the states that it calculated. In r²SCAN+rVV10 it's from the adsorbed complex to saddle 2.", "eV": {"r²SCAN+rVV10": 0.45, "HSE06-D3(BJ)": 0.55, "rev-vdW-DF2": 0.72, "RPBE": 0.69}, "agreement": "The slab's 3 methods with dispersion span 0.27 eV, or 60% of r²SCAN+rVV10's value.", "zero_point_term_to_add_eV": {"r²SCAN+rVV10": -0.04}}, {"quantity": "adsorption energy", "definition": "The energy of the adsorbed complex less that of the reactants apart. It's negative where the gas binds, before it reacts. Only places near the reacting sites were searched.", "eV": {"r²SCAN+rVV10": -0.42, "HSE06-D3(BJ)": -0.3, "rev-vdW-DF2": -0.34, "RPBE": 0.05}, "agreement": "The slab's 3 methods with dispersion agree on the sign, and span 0.12 eV, or 29% of r²SCAN+rVV10's value. RPBE, without dispersion, has the opposite sign to r²SCAN+rVV10.", "zero_point_term_to_add_eV": {"r²SCAN+rVV10": 0.04}}, {"quantity": "reaction energy", "definition": "The energy of the path's end less that of the reactants apart. It's negative where the step releases energy. The product is the minimum in which this path ends, and may not be the lowest.", "eV": {"r²SCAN+rVV10": -2.16, "HSE06-D3(BJ)": -2.14, "rev-vdW-DF2": -1.91, "RPBE": -1.38}, "agreement": "The slab's 3 methods with dispersion agree on the sign, and span 0.25 eV, or 12% of r²SCAN+rVV10's value. RPBE, without dispersion, has the same sign as r²SCAN+rVV10.", "zero_point_term_to_add_eV": {"r²SCAN+rVV10": 0.16}}, {"quantity": "reaction energy to the lowest product found", "definition": "The same equation's energy, to the lowest product of a separate search over sites and conformers, which a learned potential proposed and DFT relaxed. No path to that product was calculated. This case's series take this value. Its route or site, before it relaxed: at a CH₃ bonded to one Al. In it C113 is bonded to H114, H116, O118 and Al112; H115 is bonded to O120; O118 is bonded to O119 and C113; O120 is bonded to H115 and O119.", "eV": {"r²SCAN+rVV10": -2.33, "HSE06-D3(BJ)": -2.31, "rev-vdW-DF2": -2.1, "RPBE": -1.41}, "agreement": "The slab's 3 methods with dispersion agree on the sign, and span 0.23 eV, or 10% of r²SCAN+rVV10's value. RPBE, without dispersion, has the same sign as r²SCAN+rVV10."}], "rate_constants": {"about": "log₁₀ of rates in s⁻¹ over one saddle at one site, by harmonic transition-state theory. Each takes its method's energies, and r²SCAN+rVV10's quantum vibrations of the atoms that the zero-point terms cover, with those under 50 cm⁻¹ raised to that. The spread is that of the methods with dispersion. It isn't the whole error, since tunnelling, other paths, anharmonic motion and the other atoms' entropy are left out. None is given where a barrier is too low for the theory, or from a molecule that the method binds by under 3kT. They haven't been checked against measurements, and aren't rates of growth or etching.", "tables": [{"of": "From the gas over saddle 2. It's for a free site and an ideal gas at 1 Torr, and holds while adsorbed molecules mostly desorb again. None is given where they would mostly fill the site.", "rates": [{"celsius": 100, "log10_per_second": {"r²SCAN+rVV10": 1.0, "HSE06-D3(BJ)": -2.1, "rev-vdW-DF2": -3.8, "RPBE": -8.0}, "spread_in_decades": 4.8}, {"celsius": 200, "log10_per_second": {"r²SCAN+rVV10": 1.2, "HSE06-D3(BJ)": -1.2, "rev-vdW-DF2": -2.6, "RPBE": -5.9}, "spread_in_decades": 3.8}, {"celsius": 300, "log10_per_second": {"r²SCAN+rVV10": 1.4, "HSE06-D3(BJ)": -0.6, "rev-vdW-DF2": -1.7, "RPBE": -4.5}, "spread_in_decades": 3.1}, {"celsius": 400, "log10_per_second": {"r²SCAN+rVV10": 1.5, "HSE06-D3(BJ)": -0.1, "rev-vdW-DF2": -1.1, "RPBE": -3.4}, "spread_in_decades": 2.6}]}, {"of": "From the adsorbed complex over saddle 2. The molecule can desorb instead, so this doesn't rank gases by how readily they react.", "rates": [{"celsius": 100, "log10_per_second": {"r²SCAN+rVV10": 6.4, "HSE06-D3(BJ)": 5.1, "rev-vdW-DF2": 2.8, "RPBE": null}, "spread_in_decades": 3.6}, {"celsius": 200, "log10_per_second": {"r²SCAN+rVV10": 7.7, "HSE06-D3(BJ)": 6.6, "rev-vdW-DF2": 4.8, "RPBE": null}, "spread_in_decades": 2.9}, {"celsius": 300, "log10_per_second": {"r²SCAN+rVV10": 8.5, "HSE06-D3(BJ)": 7.6, "rev-vdW-DF2": 6.1, "RPBE": null}, "spread_in_decades": 2.4}, {"celsius": 400, "log10_per_second": {"r²SCAN+rVV10": 9.1, "HSE06-D3(BJ)": 8.3, "rev-vdW-DF2": 7.0, "RPBE": null}, "spread_in_decades": 2.1}]}, {"of": "Backwards from the path's end over saddle 2.", "rates": [{"celsius": 100, "log10_per_second": {"r²SCAN+rVV10": -13.7, "HSE06-D3(BJ)": -16.5, "rev-vdW-DF2": -15.1, "RPBE": -12.1}, "spread_in_decades": 2.8}, {"celsius": 200, "log10_per_second": {"r²SCAN+rVV10": -7.7, "HSE06-D3(BJ)": -9.9, "rev-vdW-DF2": -8.8, "RPBE": -6.5}, "spread_in_decades": 2.2}, {"celsius": 300, "log10_per_second": {"r²SCAN+rVV10": -3.8, "HSE06-D3(BJ)": -5.6, "rev-vdW-DF2": -4.7, "RPBE": -2.8}, "spread_in_decades": 1.8}, {"celsius": 400, "log10_per_second": {"r²SCAN+rVV10": -1.0, "HSE06-D3(BJ)": -2.5, "rev-vdW-DF2": -1.8, "RPBE": -0.1}, "spread_in_decades": 1.5}]}]}, "notes": ["The first search's path had its top at +0.03 eV from the reactants apart in r²SCAN+rVV10, and a saddle at which none of the step's bonds was clearly changing. So the search was repeated from another seed. That gave a path whose saddles and end reach +0.03 eV, and whose last energy, with any further reactions, is -2.16 eV. It was less sound or not clearly better, so this record gives the first. The first's last energy is -2.16 eV."], "states": {"about": "All of these are r²SCAN+rVV10's, unless a key names another method. An atom's number is its place in the cell, and a bonded neighbour is any atom within about 1.3 times the sum of the covalent radii, which at a saddle can be a mere contact. Energies count from the surface before the step, with any arriving gas far away. An imaginary wavenumber is from DFT's curvature along a direction that the optimiser's model gave, so its size is a lower limit. Stiff vibrations are the harmonic ones above 1300 cm⁻¹, of the atoms around the reacting bonds alone. Atoms' moments are Hirshfeld's. A slab's gap and edges are those of the whole thin slab at its k-points, surface states and underside included, so they aren't the material's own. Where a molecule has no bound empty level, its LUMO is a state of its box. The dipole is the whole cell's, and is positive where its positive end is on top.", "in_order": [{"state": "the surface before the step", "is": "a minimum", "lengths_Å": {"C113–H115": 1.09}, "stiff_vibrations_per_cm": [1447, 1449, 3021, 3090, 3092], "bonded_neighbours_Å": {"C113": "H114 1.09, H116 1.09, H115 1.09, Al112 1.93", "H115": "C113 1.09"}, "bader_charges_e": {"C113": -0.75, "H115": 0.0}, "gap_eV": {"r²SCAN+rVV10": 5.53, "HSE06-D3(BJ)": 6.41}, "band_edges_from_the_vacuum_eV": {"r²SCAN+rVV10": {"highest_filled": -7.33, "lowest_empty": -1.79}, "HSE06-D3(BJ)": {"highest_filled": -7.99, "lowest_empty": -1.58}}, "dipole_e_Å": -0.28}, {"state": "the arriving gas", "is": "a molecule of O₃", "bonded_neighbours_Å": {"O118": "O119 1.27", "O120": "O119 1.27"}, "bader_charges_e": {"O118": -0.1, "O120": -0.1}, "moments_muB": {"molecule": 0.0, "O118": 0.34, "O120": -0.34}, "homo_lumo_gap_eV": {"r²SCAN+rVV10": 2.37, "HSE06-D3(BJ)": 4.42}}, {"state": "the adsorbed complex", "is": "a minimum off the path, the lowest that was found with the gas whole, which may lie at another site", "energy_eV": -0.42, "lengths_Å": {"O120–H102": 1.8, "O120–O105": 2.77}, "stiff_vibrations_per_cm": [1437, 1448, 3009, 3082, 3096], "bonded_neighbours_Å": {"H102": "O105 0.98", "O105": "H102 0.98, Si81 1.68, Al112 1.94", "O120": "O119 1.28"}, "bader_charges_e": {"H102": 0.66, "O105": -1.54, "O120": -0.17, "sum over the atoms from the gas": 0.0}, "moments_muB": {"cell": 0.0, "O118": 0.24, "O120": -0.23}, "gap_eV": {"r²SCAN+rVV10": 0.27, "HSE06-D3(BJ)": 1.85}, "dipole_e_Å": -0.15}, {"state": "the path's start", "is": "a minimum", "energy_eV": -0.38, "lengths_Å": {"C113–O118": 3.77, "H115–O120": 2.74, "C113–H115": 1.1}}, {"state": "saddle 1", "is": "a saddle", "energy_eV": 0.0, "lengths_Å": {"C113–O118": 3.58, "H115–O120": 1.18, "C113–H115": 1.37}, "angles_deg": {"H115–C113–O118": 32, "C113–H115–O120": 166}, "imaginary_wavenumber_per_cm": 857, "stiff_vibrations_per_cm": [1340, 1396, 3076, 3154], "bonded_neighbours_Å": {"C113": "H114 1.09, H116 1.09, H115 1.37, Al112 1.97", "H115": "O120 1.18, C113 1.37", "O118": "O119 1.30", "O120": "H115 1.18, O119 1.38"}, "bader_charges_e": {"C113": -0.76, "H115": 0.4, "O118": -0.26, "O120": -0.38, "sum over the atoms from the gas": -0.51}, "moments_muB": {"cell": 0.0, "C113": -0.46, "O118": 0.44, "O119": 0.32, "O120": -0.13}, "gap_eV": {"r²SCAN+rVV10": 2.0, "HSE06-D3(BJ)": 3.19}, "dipole_e_Å": -0.09}, {"state": "intermediate 1", "is": "a minimum", "energy_eV": -0.05, "lengths_Å": {"C113–O118": 3.62, "H115–O120": 1.02, "C113–H115": 1.8}}, {"state": "saddle 2", "is": "a saddle", "energy_eV": 0.03, "lengths_Å": {"C113–O118": 2.84, "H115–O120": 0.98, "C113–H115": 2.32}, "angles_deg": {"H115–C113–O118": 50, "C113–H115–O120": 150}, "imaginary_wavenumber_per_cm": 107, "stiff_vibrations_per_cm": [1375, 1388, 3066, 3164, 3500], "bonded_neighbours_Å": {"C113": "H114 1.09, H116 1.09, Al112 1.94", "H115": "O120 0.98", "O118": "O119 1.26", "O120": "H115 0.98, O119 1.49"}, "bader_charges_e": {"C113": -0.75, "H115": 0.59, "O118": -0.22, "O120": -0.57, "sum over the atoms from the gas": -0.67}, "moments_muB": {"cell": 0.0, "C113": -0.66, "O118": 0.47, "O119": 0.36}, "gap_eV": {"r²SCAN+rVV10": 1.52, "HSE06-D3(BJ)": 2.5}, "dipole_e_Å": -0.21}, {"state": "the path's end", "is": "a minimum", "energy_eV": -2.16, "lengths_Å": {"C113–O118": 1.41, "H115–O120": 0.97, "C113–H115": 2.85}, "stiff_vibrations_per_cm": [1361, 1478, 2961, 3039, 3697], "bonded_neighbours_Å": {"C113": "H114 1.10, H116 1.10, O118 1.41, Al112 1.99", "H115": "O120 0.97", "O118": "C113 1.41, O119 1.48", "O120": "H115 0.97, O119 1.43"}, "bader_charges_e": {"C113": -0.1, "H115": 0.58, "O118": -0.62, "O120": -0.59, "sum over the atoms from the gas": -1.26}, "gap_eV": {"r²SCAN+rVV10": 5.09, "HSE06-D3(BJ)": 6.55}, "dipole_e_Å": -0.13}]}, "structures": {"about": "Positions in Å of the reacting groups and the atoms that hold them, with the vacuum along +z. The slab is periodic in its plane, so two bonded atoms may be printed a cell apart. The minima and saddles are r²SCAN+rVV10's.", "the path's start": "Al112 2.95 11.39 15.05; C113 3.35 9.94 16.28; H114 2.57 9.80 17.03; H115 4.27 10.17 16.83; H116 3.49 8.99 15.76; O118 6.96 10.72 15.52; O119 7.20 9.81 16.37; O120 6.55 8.75 16.29", "saddle 1": "Al112 3.01 11.42 15.00; C113 3.28 9.89 16.22; H114 3.15 9.99 17.29; H115 4.64 9.80 16.07; H116 3.01 8.88 15.90; O118 6.42 11.61 16.07; O119 6.47 10.48 16.71; O120 5.77 9.47 16.08", "saddle 2": "Al112 2.92 11.44 15.02; C113 3.22 9.94 16.20; H114 3.30 10.01 17.29; H115 5.13 8.63 16.15; H116 3.16 8.90 15.87; O118 5.94 10.72 16.27; O119 6.39 9.79 17.01; O120 6.04 8.45 16.47", "the path's end": "Al112 2.93 11.39 14.97; C113 3.23 9.78 16.10; H114 2.73 9.84 17.08; H115 4.02 7.09 16.58; H116 2.85 8.91 15.55; O118 4.63 9.73 16.24; O119 5.06 8.59 17.07; O120 4.90 7.39 16.31"}, "notes_on_the_results": {"doubts": ["At saddle 2 none of the step's own bonds is clearly forming or breaking: each is either well beyond a bond's length or little changed by the unstable mode, in which O118 moves most. So it's either a very loose saddle or that of another motion on the way, such as a group's turning. Values that rest on it are this path's, and a better path may lie lower."]}, "run_times": ["search for the lowest product with the learned potential PET-MAD and D3(BJ), 2 runs (120 to 122 atoms): 417 to 729 s each on 16 vCPUs (AMD EPYC, Intel Xeon).", "first guesses at the step's saddles with the learned potential PET-MAD and D3(BJ), 3 runs (120 to 122 atoms): 319 to 386 s each on 16 vCPUs (AMD EPYC, Intel Xeon).", "relaxations with a learned potential, and not DFT, 4 runs (117 to 120 atoms): 37 to 45 s each on one shared H100.", "checks of the proposed structures with the learned potential PET-MAD and D3(BJ), 4 runs (120 to 122 atoms): 22 to 317 s each on 8 vCPUs (AMD EPYC, Intel Xeon).", "r²SCAN+rVV10 relaxation in our DFT code, with the learned potential PET-MAD choosing the steps, 19 runs (112 to 120 atoms): 32 to 3,434 s each on 16 vCPUs (AMD EPYC, Intel Xeon).", "r²SCAN+rVV10 single point in our DFT code, with a search for lower electronic states, 29 runs (112 to 120 atoms): 43 to 776 s each on 16 vCPUs (AMD EPYC, AMD EPYC 9755, Intel Xeon).", "r²SCAN+rVV10 relaxation of a molecule in our DFT code, with the learned potential PET-MAD choosing the steps, 3 runs (3 to 10 atoms): 18 to 55 s each on 8 vCPUs (AMD EPYC).", "r²SCAN+rVV10 single point of a molecule in our DFT code, with a search for lower electronic states, 3 runs (3 to 10 atoms): 26 to 55 s each on 8 vCPUs (AMD EPYC).", "search for the step's paths with the learned potential PET-MAD and D3(BJ), 2 runs (120 atoms): 6,055 to 8,567 s each on 16 vCPUs (AMD EPYC, Intel Xeon).", "searches for saddles and their ends with a learned potential, and not DFT, 6 runs (120 atoms): 37 to 265 s each on one shared H100.", "turning groups about their bonds, with no energies, 2 runs: 2 to 3 s each on 4 vCPUs (AMD EPYC).", "r²SCAN+rVV10 search for saddles and their ends in our DFT code, with the learned potential PET-MAD choosing the steps, 2 runs (120 atoms): 5,499 to 14,723 s each on 16 vCPUs (AMD EPYC, Intel Xeon).", "rev-vdW-DF2 single point in our DFT code, with a search for lower electronic states, 2 runs (117 to 120 atoms): 38 to 67 s each on 16 vCPUs (AMD EPYC, Intel Xeon).", "RPBE single point in our DFT code, with a search for lower electronic states, 2 runs (117 to 120 atoms): 31 to 35 s each on 16 vCPUs (AMD EPYC).", "HSE06-D3(BJ) single point in our DFT code, with a search for lower electronic states (120 atoms): 20 s on one H100.", "ωB97M-V single point in our DFT code, with a search for lower electronic states (120 atoms): 37 s on one H100.", "rev-vdW-DF2 single point of a molecule in our DFT code, with a search for lower electronic states (3 atoms): 19 s on 8 vCPUs (AMD EPYC).", "RPBE single point of a molecule in our DFT code, with a search for lower electronic states (3 atoms): 10 s on 8 vCPUs (AMD EPYC).", "HSE06-D3(BJ) single point of a molecule in our DFT code, with a search for lower electronic states (3 atoms): 12 s on 8 vCPUs (AMD EPYC).", "HSE06-D3(BJ) single point in our DFT code, with a search for lower electronic states (117 atoms): 19 s on one H200.", "rev-vdW-DF2 single points on 4 structures in our DFT code, with a search for lower electronic states, 2 runs (120 atoms): 435 to 638 s each on 16 vCPUs (Intel Xeon).", "RPBE single points on 4 structures in our DFT code, with a search for lower electronic states, 2 runs (120 atoms): 410 to 486 s each on 16 vCPUs (Intel Xeon).", "HSE06-D3(BJ) single points on 4 structures in our DFT code, with a search for lower electronic states, 2 runs (120 atoms): 66 to 73 s each on one H100.", "r²SCAN+rVV10 force constants by finite differences in our DFT code, 9 runs (117 to 120 atoms): 567 to 3,769 s each on 16 vCPUs (AMD EPYC, AMD EPYC 9755, Intel Xeon).", "r²SCAN+rVV10 force constants by finite differences in our DFT code (3 atoms): 103 s on 8 vCPUs (AMD EPYC)."]}